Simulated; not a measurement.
{"formula": "BeSiP2", "space_group": "I-42d", "property": "piezoelectric response", "method": {"name": "r²SCAN, from the Berry phases and stresses of strained cells, the Born charges and the vibrations at Γ, at 0 K", "program": "dft", "known_error": "In our tests of r²SCAN on three crystals like wurtzite, d₃₃ was 2 to 20% from the measured one, and a soft crystal's coefficients, or those whose electrons' and atoms' parts largely cancel, can be much further off."}, "notes": ["The coefficients are the independent ones of one domain, in Voigt's notation, with x along a and y in the plane of a and b. e is for a held strain, and d for a free crystal.", "The remaining notes are on the crystal's structure and ground state.", "The gap in r²SCAN is typically 20 to 30% too narrow, by our tests."], "caution": "Some of these results are doubtful; see the notes after them.", "values": {"largest_longitudinal_e_C_per_m2": 0.19, "largest_longitudinal_d_pC_per_N": 1.0, "largest_shear_d_pC_per_N": 1.9, "size_of_hydrostatic_d_pC_per_N": 0.0, "largest_longitudinal_g_mV_m_per_N": 12.0, "largest_thickness_coupling_k2_percent": 0.2, "largest_shear_thickness_coupling_k2_percent": 0.4, "largest_clamped_film_e31f_C_per_m2": 0.18, "largest_harvesting_figure_GPa": 0.4, "e_C_per_m2": {"e14": -0.18, "e36": -0.15}, "d_pC_per_N": {"d14": -1.9, "d36": -1.6}, "elastic_constants_GPa": {"C11": 175, "C12": 59.9, "C13": 62.2, "C33": 180, "C44": 92.6, "C66": 91.2}}, "structure": {"cell": {"a": 5.116, "c": 10.201}, "sites": [["Be", "4a", 0, 0, 0], ["Si", "4b", 0, 0, 0.5], ["P", "8d", 0.2366, 0.25, 0.125]], "relaxed_in": "r²SCAN", "starting_structure": "a calculated one from the Alexandria database"}, "ground_state": {"method": "r²SCAN", "program": "dft", "energy_above_hull_meV_per_atom": 0, "magnetic_order": "none"}, "notes_on_the_results": {"notes": ["The longitudinal e is largest in size along (x, y, z) = (0.58, 0.58, 0.58), at −0.19 C/m². Of that, −0.68 comes from the electrons with the atoms held, and +0.49 from the atoms' shifts.", "A plate's most nearly longitudinal thickness vibration has a coupling k² of up to 0.2%, with the plate's normal along (x, y, z) = (0.58, 0.58, 0.57). Along it, the static permittivity with the cell held is 9.8, and the stiffness against stretching is 223 GPa. A shear thickness vibration's k² is up to 0.4%, with the normal along the lattice's [110].", "In a film that its substrate holds in the plane, the transverse coefficient e₃₁,f, which is the charge on its faces for a stretch in the plane, is up to 0.18 C/m² in size, with the film's normal along a. The harvesting figure e₃₁,f²/ε is up to 0.4 GPa, with the normal along a, where the film's relative permittivity is 9.7.", "In size, the largest longitudinal d is 1.0 pC/N, along (x, y, z) = (0.58, 0.58, 0.58). The largest voltage coefficient g of a plate with electrodes on its faces, which is d over the free crystal's permittivity, both along its normal, is 12.0 mV m/N, along (x, y, z) = (0.58, 0.58, 0.57). The largest shear coefficient of any cut is 1.9 pC/N in size, with the field along a, and the shear in the plane normal to the field. The crystal isn't polar, so an equal pressure on all sides gives no polarisation.", "The electrons' and the atoms' parts largely cancel, so e and the figures that follow from it are rough."]}, "run_times": {"this_property": ["r²SCAN DFPT Γ-point phonons, permittivity and Born charges with their ground state (8 atoms, 200 k-points, 480-point k-mesh for the field's response in a reduced basis): 1.9 min on 16 vCPUs (Intel Xeon).", "r²SCAN single point with Berry-phase polarisation, 5 runs (8 atoms, 7×7×7 k-mesh): 11 to 29 s each on 4 vCPUs (AMD EPYC), summing to 1.7 min.", "Together these used 37 vCPU-minutes."]}}